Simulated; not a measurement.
{"formula": "Ni3Pt2", "space_group": "Fdd2", "property": "band gap", "method": {"name": "HSE06, without phonons or spin–orbit coupling", "program": "dft", "known_error": "In our tests HSE06 closed several narrow gaps, of up to 0.3 eV, and an optical one of 0.75 eV. A zero can also be false where the real crystal has a lower symmetry."}, "notes": ["The remaining notes are on the crystal's structure and ground state.", "r²SCAN can give a metal moments that are too large, or that the real one lacks, and can choose the wrong order."], "caution": "The crystal's structure or ground state is in some doubt; see the notes after the results.", "structure": {"cell": {"a": 8.689, "b": 12.578, "c": 4.668}, "sites": [["Ni", "8a", 0, 0, 0], ["Ni", "16b", 0.0367, 0.0977, 0.4573], ["Pt", "16b", 0.0277, 0.1984, 0.9304]], "relaxed_in": "r²SCAN", "starting_structure": "a calculated one from the Alexandria database"}, "values": {"band_gap_eV": 0.0}, "ground_state": {"method": "r²SCAN", "program": "dft", "energy_above_hull_meV_per_atom": 98, "band_gap_eV": 0.0, "band_gap_with_spin_orbit_eV": 0.0, "magnetic_order": "ferromagnetic"}, "notes_on_the_results": {"notes": ["Neither spin has a gap at the Fermi level in HSE06.", "The remaining notes are on the crystal's structure and ground state.", "Another structure of this formula, one from Alexandria in space group P-1, lies 59 meV per atom below the crystal."]}, "run_times": {"this_property": ["HSE06 single point with band energies (10 atoms, 162 k-points, bands at 13 k-points, spin-polarised): 6.2 min on 16 vCPUs (Intel Xeon).", "HSE06 single point (10 atoms, 162 k-points, spin-polarised): 5.5 min on 16 vCPUs (Intel Xeon).", "Together these used 3.1 vCPU-hours."]}}